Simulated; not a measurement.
{"formula": "SrAu2Bi2", "space_group": "I4/mmm", "property": "Mössbauer parameters", "of": {"nucleus": "197Au"}, "method": {"name": "r²SCAN+rVV10", "program": "dft", "known_error": "Those of linear gold(I) were 11 to 38% too small, and those of square-planar gold(III) up to 1.9 mm/s off, most of all where the measured one is near zero."}, "notes": ["Spin–orbit coupling is left out, which can move the gradients at and beside Au and Bi. In our tests it moved some heavy elements' by next to nothing, and Bi's in Bi₂Se₃ by over half.", "The line was fitted to shifts from −1.47 to +2.45 mm/s, so one outside that range may be further off."], "structure": {"cell": {"a": 4.619, "c": 12.942}, "sites": [["Sr", "2a", 0, 0, 0], ["Au", "4e", 0, 0, 0.3986], ["Bi", "4d", 0, 0.5, 0.25]], "relaxed_in": "r²SCAN+rVV10", "starting_structure": "a calculated one from the Alexandria database"}, "values": {"sites": {"Au": {"isomer_shift_mm_per_s": null, "quadrupole_splitting_mm_per_s": -2.67, "Vzz_1e21_V_per_m2": -25.1, "asymmetry": 0, "Vzz_axis": "along c (towards a neighbouring Au)"}}}, "ground_state": {"method": "r²SCAN+rVV10", "program": "dft", "energy_above_hull_meV_per_atom": 63, "magnetic_order": "none"}, "notes_on_the_results": {"notes": ["The parameters are for atoms at rest. Velocities are for the γ ray of 77.3 keV. The splitting has the sign of eQVzz, for the ground level's tabulated quadrupole moment Q of +547 mb (Stone, IAEA, INDC(NDS)-0833, 2021).", "At Au the isomer shift comes out as +3.05 mm/s.", "By Löwdin's projections in the DFT code, Au's d orbitals hold 9.70 electrons, and dxy + dx²−y² − (dxz + dyz)/2 − dz² is +0.01, with z along the axis of Vzz. These counts move charge from anions to cations, so they compare only between sites with like neighbours, and to about 0.03 electron. A positive imbalance makes Vzz more positive, but uneven p orbitals, which aren't counted, often outweigh it.", "The isomer shift is against a source in Pt, from the density at the nucleus by a straight line that is fitted to the measured shifts of 12 sites. It misses those by nearly a fifth of their range, so the shift isn't given as a value."]}, "run_times": {"this_property": ["r²SCAN+rVV10 single point with electric field gradients (5 atoms, 3,087 k-points): 53 s on 4 vCPUs (Intel Xeon).", "r²SCAN+rVV10 single point with electric field gradients on a coarser k-mesh as a check (5 atoms, 1,600 k-points): 83 s on 4 vCPUs (Intel Xeon).", "r²SCAN+rVV10 single point (5 atoms, 800 k-points): 19 s on 4 vCPUs (AMD EPYC).", "Together these used 10 vCPU-minutes."]}}